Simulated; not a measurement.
{"formula": "Ba2GeSbTe5", "space_group": "Cmc2_1", "property": "Bader charges", "method": {"name": "r²SCAN+rVV10, with Bader's analysis of the density", "program": "our DFT code", "known_error": "In our tests on over 100 crystals, our DFT code's and VASP's mean charges of an element differed by 0.01 e in the median, and by about 0.3 e at most, in perchlorates, where our DFT code's match a calculation with all the electrons."}, "notes": ["Sites are numbered by element in the order of the structure's list, and are given only where an element's atoms differ by 0.05 e or more.", "A Bader charge is not an oxidation state: in a salt it's usually smaller, and in an alloy it also counts how the atoms share the space.", "Our own script averages the atoms' charges, and gives any maximum of the density on a bond between two like atoms of a non-metal or metalloid to those atoms.", "Electrons between the atoms, as in an electride, count as an atom's unless the density has a maximum there.", "The values leave out spin–orbit coupling."], "values": {"mean_charges_e": {"Ba": 1.41, "Ge": 0.38, "Sb": 0.66, "Te": -0.77}, "charges_of_unlike_sites_e": {"Te1": -0.53, "Te2": -0.82, "Te3": -0.66, "Te4": -0.96, "Te5": -0.89}, "mean_basin_volumes_Å3": {"Ba": 28.6, "Ge": 21.3, "Sb": 26.6, "Te": 43.0}}, "structure": {"cell": {"a": 4.809, "b": 20.027, "c": 13.29}, "sites": [["Ba", "4a", 0, 0.1144, 0], ["Ba", "4a", 0, 0.1219, 0.3749], ["Ge", "4a", 0, 0.4384, 0.2451], ["Sb", "4a", 0, 0.211, 0.6624], ["Te", "4a", 0, 0.0425, 0.6562], ["Te", "4a", 0, 0.2873, 0.017], ["Te", "4a", 0, 0.3127, 0.3191], ["Te", "4a", 0, 0.3534, 0.6859], ["Te", "4a", 0, 0.5004, 0.4191]], "relaxed_in": "r²SCAN+rVV10", "starting_structure": "a calculated one from the Alexandria database"}, "ground_state": {"method": "r²SCAN+rVV10", "program": "our DFT code", "energy_above_hull_meV_per_atom": 26, "magnetic_order": "none"}, "run_times": {"this_property": ["Our DFT code, r²SCAN+rVV10 single point with Bader charges (18 atoms, 144 k-points): 49 s on 16 vCPUs (Intel Xeon)."]}}